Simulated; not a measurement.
{"conductor": "W (bcc)", "boundary": "Σ83 (735)[11-2] symmetric tilt boundary", "disorientation_deg": 42.7, "series": ["The resistance of grain boundaries in W (bcc): symmetric tilt about [11-2]", "The resistance of the Σ83 (735)[11-2] symmetric tilt boundary in cubic conductors"], "method": "Landauer transmission at zero bias between two semi-infinite perfect crystals, from plane-wave PAW DFT in our DFT code, in r²SCAN, PBEsol, LAK (the meta-GGA of Lebeda, Aschebrock and Kümmel) and PBEsol+SOC (with spin–orbit coupling), all on one structure. The junction's potential comes from a slab of 278 atoms, with about 15 Å or more of each crystal, k-points that span 38 Å or more, a Gaussian smearing of 0.1 eV and no search for lower electronic states. Each crystal's potential comes from a bulk run of its own. The plane waves fade out smoothly around 330 eV in r²SCAN, 330 eV in PBEsol, 570 eV in LAK and 330 eV in PBEsol+SOC. The conductance per area, G, is averaged over the electrons' energies at 300 K, with the atoms at rest, and is summed over 419 inequivalent k-points in r²SCAN, which the program refined. With G₁ and G₂ the perfect crystals' ballistic conductances, the specific resistance is 1/G − (1/G₁ + 1/G₂)/2, a formula that takes the arriving electrons' directions to be randomised. 1 fΩ m² is 10⁻¹⁵ Ω m². In r²SCAN, PBEsol, LAK and PBEsol+SOC we left out the program's second self-consistent run, at 300 K and on refined k-points.", "structure_found_by": "The clean boundary is flat, ordered and at 0 K. 1,515 trials on interatomic potentials, ranked by the learned potential PET-MAD, proposed its forms. r²SCAN relaxed the best in a periodic bicrystal, whose boundaries are about 13 Å apart, and this is the lowest that ended soundly, or the simplest that ties with it. It was then set between two perfect crystals at r²SCAN's lattice, which were held at the offset of that bicrystal's grains, and r²SCAN relaxed the 19 Å between them again, in a slab with about 7 Å or more of each.", "tests": "On 15 ordered grain boundaries in 11 conductors, 25 Å of each crystal in the slab changed the resistance by at most 0.5%. Relaxing a region about 10 Å thicker around each of those boundaries changed its resistance by at most 2%. As a second code, SIESTA with TBtrans repeated 200 of our smaller ordered boundaries in PBEsol, on the same structures and by the same formula. Of those, 95 had a guest, and 183 were drawn at random. It gave no result on 2 more. Our DFT code's whole resistance differed from SIESTA's by a median 1.3%, and by at most 20%.", "lab_check": "This method missed its lab check. As a share of what measured polycrystals show for each boundary crossed, which is itself uncertain by up to twofold, the median resistance of clean coincidence boundaries was about 90% in Al, 20% in Cu and 20% in Ni. Against less certain measurements it was about 50% in Au and 80% in Mo. Aluminium's coherent twin resisted 9 times as much as in its one measurement, in each of two programs. Earlier studies by this method missed too, as real boundaries in bulk metals resisted more than the calculated ones.", "doubts": ["Some of these results are doubtful; see the notes after them."], "results": {"r²SCAN": {"specific_resistance_fOhm_m2": 1.35, "conductance_per_fOhm_m2": 0.3918, "perfect_crystal's_ballistic_conductance_per_fOhm_m2": 0.832, "percent_of_channels_reflected": 52.9, "program's_estimate_of_the_k_sum's_error_in_the_conductance_percent": 0.8}, "PBEsol": {"specific_resistance_fOhm_m2": 1.23, "conductance_per_fOhm_m2": 0.4301, "perfect_crystal's_ballistic_conductance_per_fOhm_m2": 0.916, "percent_of_channels_reflected": 53.0, "program's_estimate_of_the_k_sum's_error_in_the_conductance_percent": 0.9}, "LAK": {"specific_resistance_fOhm_m2": 1.59, "conductance_per_fOhm_m2": 0.3367, "perfect_crystal's_ballistic_conductance_per_fOhm_m2": 0.725, "percent_of_channels_reflected": 53.6, "program's_estimate_of_the_k_sum's_error_in_the_conductance_percent": 0.8}, "PBEsol+SOC": {"specific_resistance_fOhm_m2": 1.44, "conductance_per_fOhm_m2": 0.3669, "perfect_crystal's_ballistic_conductance_per_fOhm_m2": 0.779, "percent_of_channels_reflected": 52.9, "program's_estimate_of_the_k_sum's_error_in_the_conductance_percent": 0.9}}, "range_across_methods_as_percent_of_their_mean": 25.5, "resistivity_that_one_such_boundary_across_a_line_every_10_nm_would_add_uOhm_cm": {"r²SCAN": 13.5, "PBEsol": 12.3, "LAK": 15.9, "PBEsol+SOC": 14.4}, "copper_calculated_likewise": {"boundary": "Σ5 (210)[001] symmetric tilt boundary", "specific_resistance_fOhm_m2": {"r²SCAN": 0.142, "PBEsol": 0.14, "LAK": 0.146}, "this_boundary's_over_that": {"r²SCAN": 9.5, "PBEsol": 8.8, "LAK": 11}}, "the_boundary": {"about": "In r²SCAN, for the clean boundary in the periodic bicrystal. A bond joins atoms within 3.83 Å. An atom is disturbed if its neighbours lie, as a root mean square, over a tenth of the shortest bond from their places in either grain.", "lattice_constants_A": [3.169, 3.169, 3.169], "energy_J_m2": 2.739, "excess_volume_A3_per_A2": 0.28, "repeat's_area_A2": 91.5, "the_boundary's_plane_is": "no mirror or glide plane", "disturbed_atoms_per_nm2": 30.6, "net_bonds_missing_per_nm2": 10.9, "shortest_distances_A": {"bicrystal": {"W–W": 2.44}, "bulk": {"W–W": 2.74}}}, "its_electrons": {"method": "r²SCAN", "percent_reflected_at_0.15_eV_below_the_Fermi_level_at_it_and_0.15_eV_above": [52, 53, 56], "least_and_most_Bader_charge_e": {"between_the_crystals": {"W": [-0.2, 0.13]}, "in_the_lower_crystal": {"W": 0.0}}}, "structure": {"repeat_in_the_plane_A": [[7.7624, 0.0, 0.0], [-1.2937, 11.7865, 0.0]], "lower_crystal": {"fills_the_heights_below_A": 3.431, "vectors_A": [[-7.7624, 0.0, 0.0], [1.2937, -11.7865, 0.0], [-1.2937, 2.4141, 0.1739]], "atoms_A": [["W", 4.968, 0.2, 6.475]]}, "atoms_between_A": [["W", 6.259, 6.306, 3.52], ["W", 4.964, 8.72, 3.692], ["W", 3.67, 11.136, 3.866], ["W", 3.67, 1.766, 4.042], ["W", 2.378, 4.177, 4.219], ["W", 1.087, 6.589, 4.39], ["W", -0.208, 9.0, 4.556], ["W", 6.26, 11.417, 4.728], ["W", 6.261, 2.043, 4.905], ["W", 4.966, 4.455, 5.079], ["W", 3.672, 6.87, 5.255], ["W", 2.377, 9.284, 5.429], ["W", 1.087, 11.7, 5.606], ["W", 1.088, 2.328, 5.781], ["W", -0.209, 4.738, 5.953], ["W", 6.258, 7.151, 6.118], ["W", 4.963, 9.567, 6.287], ["W", 4.961, 0.203, 6.47], ["W", 3.672, 2.615, 6.654], ["W", 2.381, 5.023, 6.835], ["W", 1.091, 7.443, 7.006], ["W", -0.201, 9.861, 7.16], ["W", 7.559, 0.487, 7.328], ["W", 6.256, 2.894, 7.516], ["W", 4.957, 5.303, 7.683], ["W", 3.658, 7.728, 7.876], ["W", 2.378, 10.146, 8.048], ["W", 2.389, 0.777, 8.233], ["W", 1.099, 3.198, 8.4], ["W", -0.2, 5.6, 8.552], ["W", 6.264, 8.019, 8.702], ["W", 4.954, 10.423, 8.839], ["W", 4.938, 1.074, 9.087], ["W", 3.665, 3.446, 9.327], ["W", 2.372, 5.871, 9.481], ["W", 1.097, 8.303, 9.643], ["W", -0.169, 10.719, 9.761], ["W", 7.586, 1.341, 9.91], ["W", 6.251, 3.7, 10.085], ["W", 4.952, 6.112, 10.19], ["W", 3.617, 8.598, 10.521], ["W", 2.359, 10.99, 10.709], ["W", 2.392, 1.63, 10.895], ["W", 1.088, 4.046, 11.02], ["W", -0.204, 6.496, 11.11], ["W", 6.229, 8.942, 11.209], ["W", 4.95, 11.348, 11.259], ["W", 4.852, 1.827, 11.962], ["W", 3.6, 4.232, 12.069], ["W", 2.367, 6.693, 12.195], ["W", 1.212, 9.101, 12.409], ["W", -0.079, 11.467, 12.433], ["W", -0.18, 2.044, 12.498], ["W", 6.29, 4.458, 12.547], ["W", 4.992, 6.897, 12.583], ["W", 5.301, 11.066, 13.661], ["W", 6.607, 8.693, 13.75], ["W", 0.106, 6.304, 13.797], ["W", 1.419, 3.939, 13.821], ["W", 2.725, 1.565, 13.839], ["W", 2.679, 10.938, 14.011], ["W", 3.916, 8.538, 14.345], ["W", 5.38, 5.992, 14.856], ["W", 6.662, 3.577, 14.913], ["W", 0.198, 1.213, 14.993], ["W", 0.208, 10.608, 15.093], ["W", 1.472, 8.191, 15.209], ["W", 2.768, 5.784, 15.342], ["W", 4.057, 3.363, 15.492], ["W", 5.324, 0.975, 15.705], ["W", 5.354, 10.312, 16.072], ["W", 6.664, 7.912, 16.246], ["W", 0.227, 5.487, 16.365], ["W", 1.524, 3.081, 16.464], ["W", 2.798, 0.67, 16.588], ["W", 2.765, 10.045, 16.792], ["W", 4.05, 7.626, 17.018], ["W", 5.367, 5.173, 17.268], ["W", 6.675, 2.764, 17.395], ["W", 0.214, 0.372, 17.549], ["W", 0.218, 9.757, 17.713], ["W", 1.506, 7.337, 17.87], ["W", 2.794, 4.909, 18.032], ["W", 4.078, 2.493, 18.202], ["W", 5.36, 0.095, 18.391], ["W", 5.368, 9.461, 18.605], ["W", 6.677, 7.039, 18.791], ["W", 0.217, 4.62, 18.94], ["W", 1.513, 2.215, 19.092], ["W", 1.503, 11.589, 19.258], ["W", 2.792, 9.174, 19.449], ["W", 4.078, 6.754, 19.632], ["W", 5.375, 4.331, 19.816], ["W", 6.672, 1.921, 19.979], ["W", -1.091, 11.303, 20.151], ["W", 0.208, 8.89, 20.327], ["W", 1.505, 6.471, 20.496], ["W", 2.795, 4.052, 20.667], ["W", 4.088, 1.643, 20.843], ["W", 4.084, 11.019, 21.02], ["W", 5.379, 8.605, 21.2], ["W", 6.675, 6.188, 21.37], ["W", 0.206, 3.775, 21.538], ["W", 1.5, 1.363, 21.707], ["W", 1.497, 10.739, 21.88], ["W", 2.791, 8.324, 22.056]], "upper_crystal": {"fills_the_heights_above_A": 22.146, "vectors_A": [[7.7624, 0.0, 0.0], [-1.2937, 11.7865, 0.0], [1.2937, -2.4141, 0.1739]], "atoms_A": [["W", 1.501, 11.587, 19.277]]}}, "notes_on_the_results": {"doubts": ["In the transmission's longer slab r²SCAN leaves a force of 0.12 eV/Å on a relaxed atom."]}, "run_times": ["r²SCAN relaxation between two leads, in our DFT code (186 atoms): 21 s on one H100.", "r²SCAN transmission in our DFT code (278 atoms): 755 s on one H100.", "PBEsol transmission in our DFT code (278 atoms): 627 s on one H100.", "LAK transmission in our DFT code (278 atoms): 626 s on one H100.", "PBEsol+SOC transmission in our DFT code (278 atoms): 4,626 s on one H100."]}